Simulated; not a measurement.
{"material": "amorphous Al₀.₉Si₀.₁O₀.₉₄N₀.₄ on 4H-SiC", "family": "amorphous insulators on GaN and silicon carbide", "design": {"channel": "4H-SiC", "host": "Al", "guest": "Si", "share": 0.1, "nitrogen": 0.3}, "what": "one periodic stack of amorphous Al₀.₉Si₀.₁O₀.₉₄N₀.₄ and 4H-SiC(0001), with two interfaces", "formula": "Al46C120H24N24O55Si125", "method": "Quenched from the melt with the learned potential PET-MAD, and partly relaxed in r²SCAN with the channel's inner planes held. The barriers use this stack's line-up, HSE06 edges for the channel, and dielectric-dependent PBE0 edges for the vibrating glass. The channel is two mirrored halves, whose backs are capped with hydrogen and face each other across a gap.", "check_against_measurements": {"summary": "Barriers for holes were compared with 18 photoemission values from three groups, mostly of simple oxides on GaN. A change of insulator within one group's values was 0.63 eV off, against 1.03 eV for predicting no change, but among the metal oxides alone it was hardly better than predicting no change. Barriers for electrons failed the same check (1.6 eV off, no better than no change), and oxynitrides, the interface's own dipole and the other properties are unchecked.", "properties": {"barrier for holes": {"bar": "missed, with an error in a change of 0.63 eV, where 0.5 was allowed and predicting no change gives 1.03", "least_change_taken_as_resolved": "0.65 eV"}}, "failed": {"barrier for electrons": "an error in a change of 1.63 eV, against a bar of 0.50 and 1.60 for predicting no change"}}, "known_limit": "Against 12 measured cases on GaN and SiC, ten of this method's conduction edges were within about 0.8 eV, as often high as low. MgO's was about 3 eV too low, and that of an oxide of Al and Ti 1.5 eV too high. So a change in the barrier for electrons between insulators was no better than predicting none.", "caveats": ["By our own rule, a cell is partly crystallised if its cations' strongest Bragg peak is over half a perfect crystal's. Glassy ones have 0.15 to 0.4 of it, and some lie between.", "The hybrid's gaps of these glasses can miss those of real films by about 2 eV either way. Silica's is 9.9 eV against a measured 8.9 (Afanas'ev and Stesmans, 2000), and MgO's barriers on GaN are 2.3 eV for holes and 0.1 for electrons, against a measured 1.2 and 2.8 (Supardan and colleagues, 2019)."], "against_photoemission": "This very pair wasn't compared. In the check's Al₂O₃ on 4H-SiC, the insulator's conduction edge over the channel's valence edge is 0.82 eV below one group's measured value, and the barrier for holes is 0.71 eV above one group's measured value. Nitrogen moves the valence edge, and this design may miss by another amount.", "quench_ps": 13.8, "partly_crystallised": false, "strongest_bragg_peak_of_the_cations": 0.24, "barriers_ev": {"electrons": 1.214, "holes": 1.26}, "r2scan_gap_at_one_k_point_ev": 1.274, "largest_force_left_ev_angstrom": 0.096, "structure_from_learned_potential": {"lattice_angstrom": [[9.228, 5.328, 0.0], [-9.228, 5.328, 0.0], [0.0, 0.0, 44.841]], "sites_fractional": [["Si", 0.0041, 0.5047, 0.6114], ["Si", 0.167, 0.8327, 0.6081], ["Si", 0.9973, 0.9978, 0.6091], ["Si", 0.1674, 0.3362, 0.6121], ["Si", 0.3352, 0.6721, 0.6116], ["Si", 0.3295, 0.1604, 0.6109], ["Si", 0.4981, 0.4976, 0.6119], ["Si", 0.665, 0.8334, 0.6121], ["Si", 0.5017, 0.0032, 0.6112], ["Si", 0.6727, 0.3374, 0.6131], ["Si", 0.8343, 0.6687, 0.61], ["Si", 0.8373, 0.171, 0.6131], ["C", 0.1687, 0.6672, 0.5967], ["C", 0.3347, 0.9999, 0.5959], ["C", 0.1658, 0.1684, 0.5976], ["C", 0.3325, 0.5023, 0.598], ["C", 0.5007, 0.835, 0.5971], ["C", 0.4999, 0.3299, 0.5987], ["C", 0.6651, 0.6665, 0.5977], ["C", 0.8324, 0.0011, 0.598], ["C", 0.6702, 0.1697, 0.5984], ["C", 0.8366, 0.5019, 0.5968], ["C", 0.0004, 0.8346, 0.5954], ["C", 0.0025, 0.3364, 0.5979], ["Si", 0.1669, 0.6663, 0.5546], ["Si", 0.3341, 0.0004, 0.5544], ["Si", 0.1666, 0.1674, 0.555], ["Si", 0.333, 0.5005, 0.5554], ["Si", 0.5, 0.8333, 0.5551], ["Si", 0.5003, 0.3325, 0.5557], ["Si", 0.666, 0.6666, 0.5554], ["Si", 0.8327, 0.0001, 0.5553], ["Si", 0.6676, 0.1675, 0.5557], ["Si", 0.8337, 0.4999, 0.5551], ["Si", 0.9997, 0.8334, 0.554], ["Si", 0.0003, 0.3339, 0.5554], ["C", 0.1667, 0.5, 0.5411], ["C", 0.3333, 0.8333, 0.5411], ["C", 0.1667, 1.0, 0.5411], ["C", 0.3333, 0.3333, 0.5411], ["C", 0.5, 0.6667, 0.5411], ["C", 0.5, 0.1667, 0.5411], ["C", 0.6667, 0.5, 0.5411], ["C", 0.8333, 0.8333, 0.5411], ["C", 0.6667, 1.0, 0.5411], ["C", 0.8333, 0.3333, 0.5411], ["C", 0.0, 0.6667, 0.5411], ["C", 0.0, 0.1667, 0.5411], ["Si", 0.1667, 0.5, 0.4988], ["Si", 0.3333, 0.8333, 0.4988], ["Si", 0.1667, 1.0, 0.4988], ["Si", 0.3333, 0.3333, 0.4988], ["Si", 0.5, 0.6667, 0.4988], ["Si", 0.5, 0.1667, 0.4988], ["Si", 0.6667, 0.5, 0.4988], ["Si", 0.8333, 0.8333, 0.4988], ["Si", 0.6667, 1.0, 0.4988], ["Si", 0.8333, 0.3333, 0.4988], ["Si", 0.0, 0.6667, 0.4988], ["Si", 0.0, 0.1667, 0.4988], ["C", 0.1667, 0.6667, 0.4848], ["C", 0.3333, 0.0, 0.4848], ["C", 0.1667, 0.1667, 0.4848], ["C", 0.3333, 0.5, 0.4848], ["C", 0.5, 0.8333, 0.4848], ["C", 0.5, 0.3333, 0.4848], ["C", 0.6667, 0.6667, 0.4848], ["C", 0.8333, 0.0, 0.4848], ["C", 0.6667, 0.1667, 0.4848], ["C", 0.8333, 0.5, 0.4848], ["C", 0.0, 0.8333, 0.4848], ["C", 0.0, 0.3333, 0.4848], ["Si", 0.1667, 0.6667, 0.4427], ["Si", 0.3333, 0.0, 0.4427], ["Si", 0.1667, 0.1667, 0.4427], ["Si", 0.3333, 0.5, 0.4427], ["Si", 0.5, 0.8333, 0.4427], ["Si", 0.5, 0.3333, 0.4427], ["Si", 0.6667, 0.6667, 0.4427], ["Si", 0.8333, 0.0, 0.4427], ["Si", 0.6667, 0.1667, 0.4427], ["Si", 0.8333, 0.5, 0.4427], ["Si", 0.0, 0.8333, 0.4427], ["Si", 0.0, 0.3333, 0.4427], ["C", 1.0, 0.5, 0.4288], ["C", 0.1667, 0.8333, 0.4288], ["C", 0.0, 0.0, 0.4288], ["C", 0.1667, 0.3333, 0.4288], ["C", 0.3333, 0.6667, 0.4288], ["C", 0.3333, 0.1667, 0.4288], ["C", 0.5, 0.5, 0.4288], ["C", 0.6667, 0.8333, 0.4288], ["C", 0.5, 1.0, 0.4288], ["C", 0.6667, 0.3333, 0.4288], ["C", 0.8333, 0.6667, 0.4288], ["C", 0.8333, 0.1667, 0.4288], ["Si", 1.0, 0.5, 0.3865], ["Si", 0.1667, 0.8333, 0.3865], ["Si", 0.0, 0.0, 0.3865], ["Si", 0.1667, 0.3333, 0.3865], ["Si", 0.3333, 0.6667, 0.3865], ["Si", 0.3333, 0.1667, 0.3865], ["Si", 0.5, 0.5, 0.3865], ["Si", 0.6667, 0.8333, 0.3865], ["Si", 0.5, 1.0, 0.3865], ["Si", 0.6667, 0.3333, 0.3865], ["Si", 0.8333, 0.6667, 0.3865], ["Si", 0.8333, 0.1667, 0.3865], ["C", 0.1667, 0.6667, 0.3725], ["C", 0.3333, 0.0, 0.3725], ["C", 0.1667, 0.1667, 0.3725], ["C", 0.3333, 0.5, 0.3725], ["C", 0.5, 0.8333, 0.3725], ["C", 0.5, 0.3333, 0.3725], ["C", 0.6667, 0.6667, 0.3725], ["C", 0.8333, 0.0, 0.3725], ["C", 0.6667, 0.1667, 0.3725], ["C", 0.8333, 0.5, 0.3725], ["C", 0.0, 0.8333, 0.3725], ["C", 0.0, 0.3333, 0.3725], ["H", 0.1667, 0.6667, 0.3486], ["H", 0.3333, 0.0, 0.3486], ["H", 0.1667, 0.1667, 0.3486], ["H", 0.3333, 0.5, 0.3486], ["H", 0.5, 0.8333, 0.3486], ["H", 0.5, 0.3333, 0.3486], ["H", 0.6667, 0.6667, 0.3486], ["H", 0.8333, 0.0, 0.3486], ["H", 0.6667, 0.1667, 0.3486], ["H", 0.8333, 0.5, 0.3486], ["H", 0.0, 0.8333, 0.3486], ["H", 0.0, 0.3333, 0.3486], ["Si", 0.0014, 0.509, 0.9981], ["Si", 0.1687, 0.838, 0.9996], ["Si", 0.0034, 0.0047, 0.0009], ["Si", 0.1682, 0.3345, 0.0026], ["Si", 0.3341, 0.6684, 0.0014], ["Si", 0.3316, 0.1715, 0.9976], ["Si", 0.4956, 0.5007, 0.9985], ["Si", 0.6694, 0.8426, 0.999], ["Si", 0.4949, 0.9975, 0.9997], ["Si", 0.662, 0.339, 0.9979], ["Si", 0.8318, 0.6741, 0.0013], ["Si", 0.8329, 0.1685, 0.0072], ["C", 0.1675, 0.671, 0.0137], ["C", 0.3336, 0.0044, 0.0133], ["C", 0.1672, 0.1685, 0.0149], ["C", 0.3314, 0.5027, 0.0152], ["C", 0.5, 0.8362, 0.0142], ["C", 0.4978, 0.3351, 0.0138], ["C", 0.6631, 0.6714, 0.0137], ["C", 0.8366, 0.0034, 0.015], ["C", 0.6641, 0.1681, 0.0119], ["C", 0.8326, 0.5028, 0.0128], ["C", 0.0039, 0.8388, 0.0144], ["C", 0.9994, 0.3387, 0.0131], ["Si", 0.1666, 0.6678, 0.0561], ["Si", 0.3331, 0.0008, 0.0558], ["Si", 0.1678, 0.1668, 0.0565], ["Si", 0.3339, 0.5006, 0.0566], ["Si", 0.4997, 0.8332, 0.0562], ["Si", 0.4995, 0.3339, 0.0555], ["Si", 0.6652, 0.6669, 0.0557], ["Si", 0.8339, 0.9996, 0.0572], ["Si", 0.6652, 0.1669, 0.0563], ["Si", 0.8328, 0.5006, 0.0554], ["Si", 0.0014, 0.8345, 0.0563], ["Si", 0.0003, 0.335, 0.0567], ["C", 0.1667, 0.5, 0.0701], ["C", 0.3333, 0.8333, 0.0701], ["C", 0.1667, 1.0, 0.0701], ["C", 0.3333, 0.3333, 0.0701], ["C", 0.5, 0.6667, 0.0701], ["C", 0.5, 0.1667, 0.0701], ["C", 0.6667, 0.5, 0.0701], ["C", 0.8333, 0.8333, 0.0701], ["C", 0.6667, 1.0, 0.0701], ["C", 0.8333, 0.3333, 0.0701], ["C", 0.0, 0.6667, 0.0701], ["C", 0.0, 0.1667, 0.0701], ["Si", 0.1667, 0.5, 0.1123], ["Si", 0.3333, 0.8333, 0.1123], ["Si", 0.1667, 1.0, 0.1123], ["Si", 0.3333, 0.3333, 0.1123], ["Si", 0.5, 0.6667, 0.1123], ["Si", 0.5, 0.1667, 0.1123], ["Si", 0.6667, 0.5, 0.1123], ["Si", 0.8333, 0.8333, 0.1123], ["Si", 0.6667, 1.0, 0.1123], ["Si", 0.8333, 0.3333, 0.1123], ["Si", 0.0, 0.6667, 0.1123], ["Si", 0.0, 0.1667, 0.1123], ["C", 0.1667, 0.6667, 0.1264], ["C", 0.3333, 0.0, 0.1264], ["C", 0.1667, 0.1667, 0.1264], ["C", 0.3333, 0.5, 0.1264], ["C", 0.5, 0.8333, 0.1264], ["C", 0.5, 0.3333, 0.1264], ["C", 0.6667, 0.6667, 0.1264], ["C", 0.8333, 0.0, 0.1264], ["C", 0.6667, 0.1667, 0.1264], ["C", 0.8333, 0.5, 0.1264], ["C", 0.0, 0.8333, 0.1264], ["C", 0.0, 0.3333, 0.1264], ["Si", 0.1667, 0.6667, 0.1685], ["Si", 0.3333, 0.0, 0.1685], ["Si", 0.1667, 0.1667, 0.1685], ["Si", 0.3333, 0.5, 0.1685], ["Si", 0.5, 0.8333, 0.1685], ["Si", 0.5, 0.3333, 0.1685], ["Si", 0.6667, 0.6667, 0.1685], ["Si", 0.8333, 0.0, 0.1685], ["Si", 0.6667, 0.1667, 0.1685], ["Si", 0.8333, 0.5, 0.1685], ["Si", 0.0, 0.8333, 0.1685], ["Si", 0.0, 0.3333, 0.1685], ["C", 1.0, 0.5, 0.1824], ["C", 0.1667, 0.8333, 0.1824], ["C", 0.0, 0.0, 0.1824], ["C", 0.1667, 0.3333, 0.1824], ["C", 0.3333, 0.6667, 0.1824], ["C", 0.3333, 0.1667, 0.1824], ["C", 0.5, 0.5, 0.1824], ["C", 0.6667, 0.8333, 0.1824], ["C", 0.5, 1.0, 0.1824], ["C", 0.6667, 0.3333, 0.1824], ["C", 0.8333, 0.6667, 0.1824], ["C", 0.8333, 0.1667, 0.1824], ["Si", 1.0, 0.5, 0.2246], ["Si", 0.1667, 0.8333, 0.2246], ["Si", 0.0, 0.0, 0.2246], ["Si", 0.1667, 0.3333, 0.2246], ["Si", 0.3333, 0.6667, 0.2246], ["Si", 0.3333, 0.1667, 0.2246], ["Si", 0.5, 0.5, 0.2246], ["Si", 0.6667, 0.8333, 0.2246], ["Si", 0.5, 1.0, 0.2246], ["Si", 0.6667, 0.3333, 0.2246], ["Si", 0.8333, 0.6667, 0.2246], ["Si", 0.8333, 0.1667, 0.2246], ["C", 0.1667, 0.6667, 0.2387], ["C", 0.3333, 0.0, 0.2387], ["C", 0.1667, 0.1667, 0.2387], ["C", 0.3333, 0.5, 0.2387], ["C", 0.5, 0.8333, 0.2387], ["C", 0.5, 0.3333, 0.2387], ["C", 0.6667, 0.6667, 0.2387], ["C", 0.8333, 0.0, 0.2387], ["C", 0.6667, 0.1667, 0.2387], ["C", 0.8333, 0.5, 0.2387], ["C", 0.0, 0.8333, 0.2387], ["C", 0.0, 0.3333, 0.2387], ["H", 0.1667, 0.6667, 0.2625], ["H", 0.3333, 0.0, 0.2625], ["H", 0.1667, 0.1667, 0.2625], ["H", 0.3333, 0.5, 0.2625], ["H", 0.5, 0.8333, 0.2625], ["H", 0.5, 0.3333, 0.2625], ["H", 0.6667, 0.6667, 0.2625], ["H", 0.8333, 0.0, 0.2625], ["H", 0.6667, 0.1667, 0.2625], ["H", 0.8333, 0.5, 0.2625], ["H", 0.0, 0.8333, 0.2625], ["H", 0.0, 0.3333, 0.2625], ["O", 0.5617, 0.2344, 0.7249], ["Si", 0.7306, 0.6084, 0.7146], ["Al", 0.1456, 0.176, 0.9421], ["Al", 0.6176, 0.485, 0.8839], ["Al", 0.2029, 0.2671, 0.7679], ["O", 0.5164, 0.7024, 0.7501], ["Al", 0.3377, 0.8872, 0.8159], ["O", 0.0293, 0.8137, 0.8638], ["N", 0.7522, 0.9801, 0.7559], ["O", 0.6653, 0.5476, 0.9201], ["O", 0.6608, 0.2036, 0.8725], ["N", 0.7594, 0.7791, 0.7099], ["Al", 0.5106, 0.8551, 0.6653], ["Al", 0.1931, 0.5812, 0.6787], ["O", 0.1784, 0.6993, 0.7025], ["N", 0.926, 0.2147, 0.8659], ["Si", 0.8493, 0.0508, 0.847], ["N", 0.4828, 0.7817, 0.9069], ["Al", 0.4525, 0.3223, 0.7226], ["N", 0.2871, 0.3546, 0.8563], ["Al", 0.0857, 0.6786, 0.9379], ["O", 0.656, 0.8406, 0.6485], ["O", 0.2837, 0.6267, 0.8607], ["O", 0.4014, 0.9262, 0.8536], ["Al", 0.4698, 0.1079, 0.8759], ["O", 0.1557, 0.0904, 0.7509], ["Al", 0.849, 0.5228, 0.6632], ["O", 0.1608, 0.8375, 0.6447], ["O", 0.4781, 0.4809, 0.6472], ["O", 0.9605, 0.9032, 0.7941], ["Al", 0.8933, 0.9122, 0.6847], ["N", 0.5572, 0.9229, 0.7031], ["Al", 0.3363, 0.0113, 0.9433], ["Al", 0.9789, 0.6342, 0.8823], ["N", 0.3105, 0.1569, 0.9592], ["O", 0.1677, 0.3396, 0.6503], ["O", 0.3609, 0.1565, 0.8529], ["O", 0.8602, 0.1841, 0.649], ["Al", 0.8894, 0.1409, 0.7348], ["O", 0.7018, 0.3598, 0.6491], ["O", 0.9592, 0.1749, 0.9285], ["Al", 0.3148, 0.4921, 0.9466], ["O", 0.0615, 0.4106, 0.6988], ["N", 0.5531, 0.6091, 0.8693], ["O", 0.7352, 0.2372, 0.7763], ["N", 0.865, 0.5807, 0.7015], ["Al", 0.0636, 0.9178, 0.8287], ["Al", 0.5367, 0.3813, 0.9392], ["O", 0.9415, 0.4349, 0.887], ["N", 0.4699, 0.4847, 0.9616], ["O", 0.644, 0.3335, 0.9623], ["O", 0.7885, 0.2261, 0.7192], ["O", 0.7879, 0.5379, 0.8636], ["O", 0.0138, 0.5209, 0.6488], ["N", 0.5676, 0.4437, 0.8156], ["O", 0.4702, 0.9745, 0.9625], ["O", 0.939, 0.4848, 0.7545], ["Al", 0.2353, 0.5592, 0.8246], ["O", 0.219, 0.2313, 0.8053], ["N", 0.2964, 0.2554, 0.699], ["N", 0.8181, 0.0801, 0.8106], ["O", 0.292, 0.1197, 0.647], ["Al", 0.8462, 0.9899, 0.9394], ["N", 0.7275, 0.5402, 0.7529], ["O", 0.245, 0.7009, 0.8033], ["O", 0.181, 0.8397, 0.9613], ["Si", 0.8272, 0.3022, 0.8634], ["Al", 0.3428, 0.7993, 0.8851], ["Al", 0.3052, 0.2347, 0.8841], ["Al", 0.6661, 0.0482, 0.7833], ["O", 0.346, 0.6677, 0.9638], ["O", 0.9998, 0.0198, 0.964], ["Al", 0.3498, 0.5234, 0.8795], ["Si", 0.9027, 0.6126, 0.7668], ["Al", 0.5749, 0.5293, 0.7769], ["O", 0.0296, 0.7659, 0.7509], ["N", 0.9639, 0.1011, 0.7007], ["N", 0.217, 0.9493, 0.8054], ["N", 0.0307, 0.282, 0.7598], ["O", 0.2533, 0.5727, 0.7516], ["N", 0.4827, 0.3026, 0.9006], ["N", 0.0859, 0.924, 0.6947], ["O", 0.0235, 0.5297, 0.9621], ["O", 0.4992, 0.9969, 0.6474], ["O", 0.8299, 0.3583, 0.8286], ["Al", 0.6408, 0.7931, 0.8877], ["O", 0.4843, 0.9102, 0.7891], ["Al", 0.5577, 0.6156, 0.8286], ["Al", 0.6453, 0.8469, 0.7268], ["O", 0.8444, 0.705, 0.9668], ["Al", 0.809, 0.7079, 0.9302], ["Al", 0.3844, 0.5416, 0.7317], ["O", 0.8434, 0.6696, 0.6459], ["Al", 0.1362, 0.104, 0.7119], ["N", 0.2268, 0.4173, 0.9112], ["Al", 0.0777, 0.4526, 0.7386], ["Al", 0.3446, 0.4037, 0.6738], ["Al", 0.029, 0.3197, 0.9014], ["Al", 0.0005, 0.2536, 0.6752], ["O", 0.3389, 0.5471, 0.6941], ["O", 0.1722, 0.3317, 0.9663], ["N", 0.8286, 0.8659, 0.9086], ["N", 0.0086, 0.0403, 0.8486], ["Al", 0.503, 0.8312, 0.9451], ["O", 0.1663, 0.6971, 0.9023], ["O", 0.3746, 0.9864, 0.9067], ["Al", 0.0471, 0.7419, 0.7094], ["N", 0.6806, 0.8877, 0.9622], ["Si", 0.1532, 0.971, 0.6597], ["Al", 0.9159, 0.2848, 0.7965], ["Al", 0.3804, 0.2943, 0.8274], ["Al", 0.8024, 0.907, 0.7888], ["Al", 0.7465, 0.3437, 0.7429], ["O", 0.5628, 0.4937, 0.7057], ["O", 0.4028, 0.5918, 0.8075], ["Al", 0.6084, 0.1085, 0.7071], ["O", 0.6745, 0.7212, 0.7988], ["N", 0.3985, 0.4009, 0.7555], ["Al", 0.1147, 0.9364, 0.773], ["O", 0.1509, 0.0946, 0.9055], ["O", 0.9478, 0.6833, 0.9176], ["O", 0.8955, 0.6107, 0.8024], ["O", 0.7034, 0.91, 0.8572], ["O", 0.0047, 0.9814, 0.6468], ["Al", 0.1142, 0.2473, 0.837], ["Al", 0.7579, 0.4808, 0.8254], ["Al", 0.0008, 0.9468, 0.8851], ["O", 0.0853, 0.3847, 0.8179], ["O", 0.3371, 0.6915, 0.6491], ["Al", 0.3869, 0.7087, 0.778]]}, "structure_after_r2scan": {"lattice_angstrom": [[9.228, 5.328, 0.0], [-9.228, 5.328, 0.0], [0.0, 0.0, 44.841]], "sites_fractional": [["Si", 0.0036, 0.5019, 0.6111], ["Si", 0.1668, 0.8305, 0.608], ["Si", 0.9968, 0.9951, 0.609], ["Si", 0.1665, 0.333, 0.6119], ["Si", 0.3342, 0.6687, 0.6113], ["Si", 0.3287, 0.1576, 0.6107], ["Si", 0.4969, 0.4945, 0.6118], ["Si", 0.6647, 0.8308, 0.6118], ["Si", 0.5013, 0.0004, 0.6114], ["Si", 0.6716, 0.3347, 0.6128], ["Si", 0.8338, 0.6663, 0.61], ["Si", 0.8366, 0.1682, 0.6129], ["C", 0.1682, 0.6651, 0.5966], ["C", 0.3349, 0.9978, 0.5959], ["C", 0.1651, 0.1659, 0.5975], ["C", 0.3318, 0.4996, 0.5979], ["C", 0.5, 0.8326, 0.5971], ["C", 0.4991, 0.3276, 0.5985], ["C", 0.6644, 0.6639, 0.5977], ["C", 0.832, 0.9987, 0.5979], ["C", 0.6693, 0.1671, 0.5984], ["C", 0.8359, 0.4998, 0.5967], ["C", 0.9999, 0.8322, 0.5953], ["C", 0.0017, 0.3339, 0.5978], ["Si", 0.167, 0.666, 0.5546], ["Si", 0.3343, 0.0001, 0.5545], ["Si", 0.1665, 0.167, 0.555], ["Si", 0.3328, 0.5001, 0.5554], ["Si", 0.4998, 0.8329, 0.5552], ["Si", 0.5, 0.3318, 0.5557], ["Si", 0.6658, 0.666, 0.5554], ["Si", 0.8327, 0.9998, 0.5553], ["Si", 0.6674, 0.167, 0.5558], ["Si", 0.8338, 0.4996, 0.555], ["Si", 0.9996, 0.8329, 0.5541], ["Si", 0.0002, 0.3335, 0.5554], ["C", 0.1667, 0.5, 0.5411], ["C", 0.3333, 0.8333, 0.5411], ["C", 0.1667, 1.0, 0.5411], ["C", 0.3333, 0.3333, 0.5411], ["C", 0.5, 0.6667, 0.5411], ["C", 0.5, 0.1667, 0.5411], ["C", 0.6667, 0.5, 0.5411], ["C", 0.8333, 0.8333, 0.5411], ["C", 0.6667, 1.0, 0.5411], ["C", 0.8333, 0.3333, 0.5411], ["C", 0.0, 0.6667, 0.5411], ["C", 0.0, 0.1667, 0.5411], ["Si", 0.1667, 0.5, 0.4988], ["Si", 0.3333, 0.8333, 0.4988], ["Si", 0.1667, 1.0, 0.4988], ["Si", 0.3333, 0.3333, 0.4988], ["Si", 0.5, 0.6667, 0.4988], ["Si", 0.5, 0.1667, 0.4988], ["Si", 0.6667, 0.5, 0.4988], ["Si", 0.8333, 0.8333, 0.4988], ["Si", 0.6667, 1.0, 0.4988], ["Si", 0.8333, 0.3333, 0.4988], ["Si", 0.0, 0.6667, 0.4988], ["Si", 0.0, 0.1667, 0.4988], ["C", 0.1667, 0.6667, 0.4848], ["C", 0.3333, 0.0, 0.4848], ["C", 0.1667, 0.1667, 0.4848], ["C", 0.3333, 0.5, 0.4848], ["C", 0.5, 0.8333, 0.4848], ["C", 0.5, 0.3333, 0.4848], ["C", 0.6667, 0.6667, 0.4848], ["C", 0.8333, 0.0, 0.4848], ["C", 0.6667, 0.1667, 0.4848], ["C", 0.8333, 0.5, 0.4848], ["C", 0.0, 0.8333, 0.4848], ["C", 0.0, 0.3333, 0.4848], ["Si", 0.1667, 0.6667, 0.4427], ["Si", 0.3333, 0.0, 0.4427], ["Si", 0.1667, 0.1667, 0.4427], ["Si", 0.3333, 0.5, 0.4427], ["Si", 0.5, 0.8333, 0.4427], ["Si", 0.5, 0.3333, 0.4427], ["Si", 0.6667, 0.6667, 0.4427], ["Si", 0.8333, 0.0, 0.4427], ["Si", 0.6667, 0.1667, 0.4427], ["Si", 0.8333, 0.5, 0.4427], ["Si", 0.0, 0.8333, 0.4427], ["Si", 0.0, 0.3333, 0.4427], ["C", 1.0, 0.5, 0.4288], ["C", 0.1667, 0.8333, 0.4288], ["C", 0.0, 0.0, 0.4288], ["C", 0.1667, 0.3333, 0.4288], ["C", 0.3333, 0.6667, 0.4288], ["C", 0.3333, 0.1667, 0.4288], ["C", 0.5, 0.5, 0.4288], ["C", 0.6667, 0.8333, 0.4288], ["C", 0.5, 1.0, 0.4288], ["C", 0.6667, 0.3333, 0.4288], ["C", 0.8333, 0.6667, 0.4288], ["C", 0.8333, 0.1667, 0.4288], ["Si", 1.0, 0.5, 0.3865], ["Si", 0.1667, 0.8333, 0.3865], ["Si", 0.0, 0.0, 0.3865], ["Si", 0.1667, 0.3333, 0.3865], ["Si", 0.3333, 0.6667, 0.3865], ["Si", 0.3333, 0.1667, 0.3865], ["Si", 0.5, 0.5, 0.3865], ["Si", 0.6667, 0.8333, 0.3865], ["Si", 0.5, 1.0, 0.3865], ["Si", 0.6667, 0.3333, 0.3865], ["Si", 0.8333, 0.6667, 0.3865], ["Si", 0.8333, 0.1667, 0.3865], ["C", 0.1667, 0.6667, 0.3725], ["C", 0.3333, 0.0, 0.3725], ["C", 0.1667, 0.1667, 0.3725], ["C", 0.3333, 0.5, 0.3725], ["C", 0.5, 0.8333, 0.3725], ["C", 0.5, 0.3333, 0.3725], ["C", 0.6667, 0.6667, 0.3725], ["C", 0.8333, 0.0, 0.3725], ["C", 0.6667, 0.1667, 0.3725], ["C", 0.8333, 0.5, 0.3725], ["C", 0.0, 0.8333, 0.3725], ["C", 0.0, 0.3333, 0.3725], ["H", 0.1667, 0.6667, 0.3486], ["H", 0.3333, 0.0, 0.3486], ["H", 0.1667, 0.1667, 0.3486], ["H", 0.3333, 0.5, 0.3486], ["H", 0.5, 0.8333, 0.3486], ["H", 0.5, 0.3333, 0.3486], ["H", 0.6667, 0.6667, 0.3486], ["H", 0.8333, 0.0, 0.3486], ["H", 0.6667, 0.1667, 0.3486], ["H", 0.8333, 0.5, 0.3486], ["H", 0.0, 0.8333, 0.3486], ["H", 0.0, 0.3333, 0.3486], ["Si", 0.0009, 0.5063, 0.9983], ["Si", 0.1676, 0.8349, 0.9993], ["Si", 0.0029, 0.0023, 0.0009], ["Si", 0.1669, 0.3318, 0.0024], ["Si", 0.3335, 0.6659, 0.0013], ["Si", 0.3314, 0.1691, 0.9974], ["Si", 0.4953, 0.4981, 0.9982], ["Si", 0.6694, 0.841, 0.9988], ["Si", 0.4948, 0.9956, 0.9996], ["Si", 0.6617, 0.3363, 0.9981], ["Si", 0.8313, 0.6714, 0.0011], ["Si", 0.8321, 0.1662, 0.0067], ["C", 0.1674, 0.6691, 0.0137], ["C", 0.3329, 0.002, 0.0131], ["C", 0.1669, 0.1666, 0.0148], ["C", 0.3309, 0.5006, 0.015], ["C", 0.4996, 0.834, 0.0141], ["C", 0.4976, 0.3332, 0.0139], ["C", 0.6631, 0.6693, 0.0135], ["C", 0.8364, 0.0017, 0.0151], ["C", 0.6637, 0.1662, 0.0122], ["C", 0.8322, 0.5009, 0.0128], ["C", 0.0032, 0.8363, 0.0142], ["C", 0.9985, 0.3363, 0.0132], ["Si", 0.1666, 0.6676, 0.0559], ["Si", 0.3329, 0.0003, 0.0555], ["Si", 0.1678, 0.1664, 0.0564], ["Si", 0.3338, 0.5003, 0.0564], ["Si", 0.4995, 0.8327, 0.0561], ["Si", 0.4994, 0.3337, 0.0554], ["Si", 0.6649, 0.6665, 0.0555], ["Si", 0.834, 0.9995, 0.0571], ["Si", 0.6653, 0.1665, 0.0563], ["Si", 0.8327, 0.5002, 0.0553], ["Si", 0.0015, 0.8343, 0.0561], ["Si", 0.9999, 0.3344, 0.0567], ["C", 0.1667, 0.5, 0.0701], ["C", 0.3333, 0.8333, 0.0701], ["C", 0.1667, 1.0, 0.0701], ["C", 0.3333, 0.3333, 0.0701], ["C", 0.5, 0.6667, 0.0701], ["C", 0.5, 0.1667, 0.0701], ["C", 0.6667, 0.5, 0.0701], ["C", 0.8333, 0.8333, 0.0701], ["C", 0.6667, 1.0, 0.0701], ["C", 0.8333, 0.3333, 0.0701], ["C", 0.0, 0.6667, 0.0701], ["C", 0.0, 0.1667, 0.0701], ["Si", 0.1667, 0.5, 0.1123], ["Si", 0.3333, 0.8333, 0.1123], ["Si", 0.1667, 1.0, 0.1123], ["Si", 0.3333, 0.3333, 0.1123], ["Si", 0.5, 0.6667, 0.1123], ["Si", 0.5, 0.1667, 0.1123], ["Si", 0.6667, 0.5, 0.1123], ["Si", 0.8333, 0.8333, 0.1123], ["Si", 0.6667, 1.0, 0.1123], ["Si", 0.8333, 0.3333, 0.1123], ["Si", 0.0, 0.6667, 0.1123], ["Si", 0.0, 0.1667, 0.1123], ["C", 0.1667, 0.6667, 0.1264], ["C", 0.3333, 0.0, 0.1264], ["C", 0.1667, 0.1667, 0.1264], ["C", 0.3333, 0.5, 0.1264], ["C", 0.5, 0.8333, 0.1264], ["C", 0.5, 0.3333, 0.1264], ["C", 0.6667, 0.6667, 0.1264], ["C", 0.8333, 0.0, 0.1264], ["C", 0.6667, 0.1667, 0.1264], ["C", 0.8333, 0.5, 0.1264], ["C", 0.0, 0.8333, 0.1264], ["C", 0.0, 0.3333, 0.1264], ["Si", 0.1667, 0.6667, 0.1685], ["Si", 0.3333, 0.0, 0.1685], ["Si", 0.1667, 0.1667, 0.1685], ["Si", 0.3333, 0.5, 0.1685], ["Si", 0.5, 0.8333, 0.1685], ["Si", 0.5, 0.3333, 0.1685], ["Si", 0.6667, 0.6667, 0.1685], ["Si", 0.8333, 0.0, 0.1685], ["Si", 0.6667, 0.1667, 0.1685], ["Si", 0.8333, 0.5, 0.1685], ["Si", 0.0, 0.8333, 0.1685], ["Si", 0.0, 0.3333, 0.1685], ["C", 1.0, 0.5, 0.1824], ["C", 0.1667, 0.8333, 0.1824], ["C", 0.0, 0.0, 0.1824], ["C", 0.1667, 0.3333, 0.1824], ["C", 0.3333, 0.6667, 0.1824], ["C", 0.3333, 0.1667, 0.1824], ["C", 0.5, 0.5, 0.1824], ["C", 0.6667, 0.8333, 0.1824], ["C", 0.5, 1.0, 0.1824], ["C", 0.6667, 0.3333, 0.1824], ["C", 0.8333, 0.6667, 0.1824], ["C", 0.8333, 0.1667, 0.1824], ["Si", 1.0, 0.5, 0.2246], ["Si", 0.1667, 0.8333, 0.2246], ["Si", 0.0, 0.0, 0.2246], ["Si", 0.1667, 0.3333, 0.2246], ["Si", 0.3333, 0.6667, 0.2246], ["Si", 0.3333, 0.1667, 0.2246], ["Si", 0.5, 0.5, 0.2246], ["Si", 0.6667, 0.8333, 0.2246], ["Si", 0.5, 1.0, 0.2246], ["Si", 0.6667, 0.3333, 0.2246], ["Si", 0.8333, 0.6667, 0.2246], ["Si", 0.8333, 0.1667, 0.2246], ["C", 0.1667, 0.6667, 0.2387], ["C", 0.3333, 0.0, 0.2387], ["C", 0.1667, 0.1667, 0.2387], ["C", 0.3333, 0.5, 0.2387], ["C", 0.5, 0.8333, 0.2387], ["C", 0.5, 0.3333, 0.2387], ["C", 0.6667, 0.6667, 0.2387], ["C", 0.8333, 0.0, 0.2387], ["C", 0.6667, 0.1667, 0.2387], ["C", 0.8333, 0.5, 0.2387], ["C", 0.0, 0.8333, 0.2387], ["C", 0.0, 0.3333, 0.2387], ["H", 0.1667, 0.6667, 0.2625], ["H", 0.3333, 0.0, 0.2625], ["H", 0.1667, 0.1667, 0.2625], ["H", 0.3333, 0.5, 0.2625], ["H", 0.5, 0.8333, 0.2625], ["H", 0.5, 0.3333, 0.2625], ["H", 0.6667, 0.6667, 0.2625], ["H", 0.8333, 0.0, 0.2625], ["H", 0.6667, 0.1667, 0.2625], ["H", 0.8333, 0.5, 0.2625], ["H", 0.0, 0.8333, 0.2625], ["H", 0.0, 0.3333, 0.2625], ["O", 0.556, 0.2178, 0.7247], ["Si", 0.7275, 0.5948, 0.7139], ["Al", 0.1455, 0.1722, 0.9414], ["Al", 0.6155, 0.4684, 0.8843], ["Al", 0.2004, 0.2515, 0.7679], ["O", 0.5111, 0.6872, 0.75], ["Al", 0.3324, 0.8691, 0.8159], ["O", 0.0251, 0.7957, 0.8635], ["N", 0.7476, 0.9634, 0.7558], ["O", 0.6636, 0.5345, 0.9202], ["O", 0.6589, 0.1851, 0.8724], ["N", 0.7544, 0.7649, 0.7094], ["Al", 0.5092, 0.8471, 0.665], ["Al", 0.1927, 0.5731, 0.6789], ["O", 0.1791, 0.6932, 0.7021], ["N", 0.9241, 0.198, 0.8655], ["Si", 0.8468, 0.0331, 0.8468], ["N", 0.4838, 0.7714, 0.9071], ["Al", 0.4485, 0.308, 0.7221], ["N", 0.2845, 0.3349, 0.8564], ["Al", 0.0873, 0.6716, 0.9378], ["O", 0.6556, 0.8352, 0.6482], ["O", 0.2822, 0.6082, 0.8611], ["O", 0.3973, 0.9071, 0.8538], ["Al", 0.4682, 0.0879, 0.8756], ["O", 0.1535, 0.0755, 0.7507], ["Al", 0.8484, 0.5175, 0.6626], ["O", 0.1613, 0.8349, 0.6445], ["O", 0.4753, 0.4749, 0.647], ["O", 0.9571, 0.8874, 0.7939], ["Al", 0.8894, 0.8999, 0.6844], ["N", 0.5547, 0.9106, 0.703], ["Al", 0.3361, 0.0074, 0.9429], ["Al", 0.9765, 0.6178, 0.8822], ["N", 0.3118, 0.1545, 0.9589], ["O", 0.1661, 0.3349, 0.6502], ["O", 0.364, 0.1409, 0.8527], ["O", 0.8592, 0.1792, 0.6489], ["Al", 0.8831, 0.1246, 0.7347], ["O", 0.7001, 0.3561, 0.6486], ["O", 0.9606, 0.1645, 0.9277], ["Al", 0.314, 0.4873, 0.9464], ["O", 0.0599, 0.4013, 0.6988], ["N", 0.5504, 0.592, 0.8694], ["O", 0.7309, 0.2192, 0.7764], ["N", 0.8653, 0.5731, 0.7009], ["Al", 0.0598, 0.9002, 0.8283], ["Al", 0.5305, 0.3688, 0.9397], ["O", 0.9417, 0.4204, 0.8862], ["N", 0.4681, 0.4788, 0.9613], ["O", 0.6427, 0.3269, 0.9626], ["O", 0.7837, 0.2116, 0.7191], ["O", 0.7844, 0.5196, 0.8637], ["O", 0.0127, 0.5162, 0.6485], ["N", 0.5647, 0.4261, 0.8152], ["O", 0.4696, 0.9713, 0.9624], ["O", 0.9337, 0.4681, 0.7541], ["Al", 0.2324, 0.5411, 0.8249], ["O", 0.2167, 0.2153, 0.8052], ["N", 0.2909, 0.2463, 0.699], ["N", 0.8147, 0.0621, 0.8105], ["O", 0.29, 0.1157, 0.6467], ["Al", 0.8469, 0.9805, 0.9392], ["N", 0.7235, 0.5231, 0.7523], ["O", 0.2405, 0.6826, 0.8039], ["O", 0.1801, 0.8349, 0.961], ["Si", 0.8251, 0.2851, 0.8631], ["Al", 0.3408, 0.7804, 0.885], ["Al", 0.3051, 0.2153, 0.8839], ["Al", 0.6615, 0.0303, 0.7835], ["O", 0.3464, 0.6638, 0.9636], ["O", 0.001, 0.0157, 0.964], ["Al", 0.3474, 0.5026, 0.8793], ["Si", 0.8984, 0.5961, 0.7664], ["Al", 0.5714, 0.5113, 0.7766], ["O", 0.0255, 0.7505, 0.7507], ["N", 0.959, 0.0888, 0.7004], ["N", 0.2138, 0.9328, 0.8051], ["N", 0.0262, 0.2646, 0.7598], ["O", 0.2471, 0.5558, 0.752], ["N", 0.4804, 0.2886, 0.9012], ["N", 0.0829, 0.9146, 0.6944], ["O", 0.0231, 0.5246, 0.9624], ["O", 0.4995, 0.9914, 0.6476], ["O", 0.8265, 0.3406, 0.8284], ["Al", 0.6382, 0.7768, 0.8878], ["O", 0.4799, 0.892, 0.7895], ["Al", 0.5553, 0.5987, 0.8285], ["Al", 0.6393, 0.8311, 0.7266], ["O", 0.844, 0.7006, 0.9665], ["Al", 0.8081, 0.6942, 0.9299], ["Al", 0.3782, 0.5268, 0.732], ["O", 0.8438, 0.6661, 0.6458], ["Al", 0.1315, 0.0933, 0.712], ["N", 0.2255, 0.4042, 0.9114], ["Al", 0.0721, 0.4355, 0.7388], ["Al", 0.3432, 0.3959, 0.6736], ["Al", 0.0282, 0.3074, 0.9008], ["Al", 0.9977, 0.2445, 0.6753], ["O", 0.3376, 0.5381, 0.6943], ["O", 0.1701, 0.3276, 0.9661], ["N", 0.8272, 0.8526, 0.9087], ["N", 0.0061, 0.0228, 0.8485], ["Al", 0.5038, 0.8285, 0.9449], ["O", 0.1651, 0.6837, 0.9023], ["O", 0.3724, 0.9733, 0.9069], ["Al", 0.0461, 0.7326, 0.7091], ["N", 0.6813, 0.8874, 0.9621], ["Si", 0.1519, 0.9666, 0.6597], ["Al", 0.9132, 0.2662, 0.7964], ["Al", 0.3779, 0.2765, 0.8272], ["Al", 0.7979, 0.8898, 0.7887], ["Al", 0.7394, 0.3249, 0.7434], ["O", 0.5619, 0.4768, 0.7046], ["O", 0.3993, 0.5743, 0.8077], ["Al", 0.605, 0.0955, 0.7061], ["O", 0.6711, 0.7035, 0.7985], ["N", 0.3958, 0.3862, 0.7552], ["Al", 0.111, 0.9206, 0.7727], ["O", 0.1498, 0.0796, 0.9055], ["O", 0.9459, 0.6681, 0.9175], ["O", 0.8911, 0.5936, 0.802], ["O", 0.7019, 0.8917, 0.8571], ["O", 0.0034, 0.9766, 0.6467], ["Al", 0.1113, 0.2293, 0.8371], ["Al", 0.7552, 0.464, 0.8253], ["Al", 0.9991, 0.9314, 0.8851], ["O", 0.0828, 0.3665, 0.8179], ["O", 0.3359, 0.6845, 0.6489], ["Al", 0.3827, 0.6917, 0.7783]]}, "definitions": "The barrier for holes is the channel's valence edge less the insulator's, and that for electrons is the insulator's conduction edge less the channel's. By our own rule, the glass's valence edge passes over one filled level for every 20 anions, which in oxides usually puts it 0.2 to 0.7 eV under the highest, and with nitrogen can put it further. Its conduction edge passes over up to as many empty levels that are spread over fewer than ten atoms.", "run_times": ["r²SCAN and HSE06 on the channel's crystal (8 atoms): 8 s on 16 vCPUs (Intel Xeon).", "melt, quench and vibrations of the glass with PET-MAD, 6 runs (129 atoms): 1,399 to 3,285 s each on 4 vCPUs (AMD EPYC, Intel Xeon).", "r²SCAN relaxation of the glass in the DFT code, 6 runs (129 atoms): 130 to 382 s each on 16 vCPUs (Intel Xeon).", "levels of the glass in the DFT code, once with HSE06 and twice with dielectric-dependent PBE0, 6 runs (129 atoms): 133 to 316 s each on 16 vCPUs (AMD EPYC, Intel Xeon).", "melt and quench of the insulator on the channel with PET-MAD, 10 runs (298 atoms): 818 to 1,655 s each on 16 vCPUs (AMD EPYC, Intel Xeon).", "r²SCAN relaxation of the stack in the DFT code, 10 runs (394 atoms): 141 to 521 s each on 16 vCPUs (AMD EPYC, Intel Xeon)."]}